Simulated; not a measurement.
{"formula": "MgTiO3", "space_group": "R-3", "property": "Seebeck coefficient against doping and temperature", "of": {"carriers": "holes"}, "method": {"name": "Boltzmann equation at a constant relaxation time, on r²SCAN's bands with spin–orbit coupling", "program": "The DFT code and BoltzTraP2 26.3.1", "known_error": "In our only tests with gaps over 1 eV in r²SCAN, on three oxides and TiCoSb, whose gaps reach 2.2 eV, it fell short of all 14 measured coefficients, typically by a third."}, "notes": ["BoltzTraP2 interpolated the bands from 338 k-points that symmetry leaves distinct, and misses further points near the edges by about 1 meV.", "Each mass is that of one parabolic band with as many holes and the same conductivity or Seebeck coefficient.", "The values without an axis are for grains of all orientations side by side.", "While one sign of carrier conducts, the coefficient depends on how the relaxation time changes with energy, and not on its length. The second set of values has scattering in proportion to the density of states, which in doped crystals missed measurements by more, nearly always falling short, and sometimes had the wrong sign.", "Doping only moves the Fermi level in the static crystal's bands, which is crude at 10²¹ per cm³. Phonon drag and polarons are left out, and whether the crystal can be so doped or so heated isn't calculated.", "The remaining notes are on the crystal's structure and ground state.", "In a wide-gap oxide of Ti, V, Nb, Ta, Mo or W, the gap in r²SCAN is typically 0 to 15% below the measured edge of absorption, by our tests."], "caution": "Some of these results are doubtful; see the notes after them.", "values": {"net_doping_per_cm3": [1e+18, 1e+19, 1e+20, 1e+21], "seebeck_coefficient_microvolt_per_K": {"300 K": [818, 620, 422, 228], "600 K": [877, 679, 481, 282], "900 K": [905, 706, 508, 309]}, "seebeck_coefficient_with_scattering_by_density_of_states_microvolt_per_K": {"300 K": [774, 576, 379, 192], "600 K": [864, 666, 468, 272], "900 K": [902, 704, 505, 308]}, "seebeck_coefficient_by_axis_microvolt_per_K": {"a": {"300 K": [823, 624, 426, 233], "600 K": [881, 682, 484, 286], "900 K": [905, 707, 508, 309]}, "c": {"300 K": [808, 609, 411, 215], "600 K": [867, 668, 470, 272], "900 K": [904, 705, 507, 309]}}, "conductivity_over_relaxation_time_1e18_per_ohm_m_s": {"300 K": [0.0068, 0.068, 0.67, 6.4], "600 K": [0.0051, 0.051, 0.5, 4.9], "900 K": [0.0041, 0.041, 0.41, 4.0]}, "conductivity_over_relaxation_time_by_axis_1e18_per_ohm_m_s": {"a": {"300 K": [0.0074, 0.073, 0.73, 7.0], "600 K": [0.0057, 0.057, 0.57, 5.6], "900 K": [0.0047, 0.047, 0.47, 4.6]}, "c": {"300 K": [0.0056, 0.056, 0.56, 5.2], "600 K": [0.0038, 0.038, 0.38, 3.6], "900 K": [0.003, 0.03, 0.3, 2.9]}}, "fermi_level_below_the_valence_band_top_eV": {"300 K": [-0.19, -0.13, -0.07, 0.0], "600 K": [-0.43, -0.31, -0.19, -0.07], "900 K": [-0.69, -0.51, -0.33, -0.14]}, "conductivity_mass_in_electron_masses": {"300 K": [4.2, 4.2, 4.2, 4.4], "600 K": [5.6, 5.6, 5.6, 5.7], "900 K": [6.8, 6.8, 6.8, 7.0]}, "seebeck_mass_in_electron_masses": {"300 K": [12, 12, 12, 12], "600 K": [9.8, 9.8, 9.7, 9.5], "900 K": [8.0, 8.1, 8.0, 7.9]}, "highest_power_factor_over_relaxation_time_1e10_W_per_m_K2_s": {"300 K": 33, "600 K": 39, "900 K": 39}, "doping_at_that_power_factor_per_cm3": {"300 K": 1e+21, "600 K": 1e+21, "900 K": 1e+21}, "seebeck_coefficient_at_that_power_factor_microvolt_per_K": {"300 K": 228, "600 K": 282, "900 K": 309}, "gap_of_these_bands_eV": 4.05}, "structure": {"cell": {"a": 5.054, "c": 13.879}, "sites": [["Mg", "6c", 0, 0, 0.1454], ["Ti", "6c", 0, 0, 0.356], ["O", "18f", 0.0177, 0.3717, 0.92]], "relaxed_in": "r²SCAN", "starting_structure": "a measured one from the Crystallography Open Database"}, "ground_state": {"method": "r²SCAN", "program": "dft", "energy_above_hull_meV_per_atom": 0, "magnetic_order": "none"}, "notes_on_the_results": {"notes": ["The bands have a gap of 4.06 eV, against a gap of 4.06 eV without spin–orbit coupling.", "Within 0.3 eV of their top, the valence bands have maxima at a point near k = (0.43, −0.4, 0.33) (6 valleys), at Γ (one valley), at Γ (one valley, 0.02 eV lower) and at Γ (one valley, 0.16 eV lower). Here k is in the reciprocal axes of the conventional cell. Valleys with a barrier of under 15 meV between them count as one.", "The highest power factor is sought among the dopings of 10¹⁷ to 10²¹ per cm³ that give the coefficient the carriers' own sign, and leave the Fermi level within 0.5 eV of the gap. At 300, 600 and 900 K it is still rising at one of those limits."]}, "run_times": {"this_property": ["r²SCAN+SOC single point with band energies, 2 runs (10 atoms, 98 k-points): 13 s (bands at 74 k-points) and 39 s (bands at 300 k-points) on 16 vCPUs (AMD EPYC).", "BoltzTraP2, band interpolation and Boltzmann transport (10 atoms, 13 bands, 338 irreducible k-points): 12 s on 4 vCPUs (AMD EPYC).", "BoltzTraP2, band interpolation and search for valleys (10 atoms, 13 bands, 338 irreducible k-points): 3 s on 4 vCPUs (AMD EPYC).", "Together these used 15 vCPU-minutes."]}}